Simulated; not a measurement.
{"formula": "Yb3Cu6Sn5", "space_group": "Immm", "property": "Mössbauer parameters", "of": {"nucleus": "119Sn"}, "method": {"name": "r²SCAN", "program": "dft", "known_error": "In our tests its isomer shifts missed 27 measured ones by 0.12 mm/s on average, and its splittings were typically a quarter off, and too large for tin(II)."}, "notes": ["The parameters are for atoms at rest. Velocities are for the γ ray of 23.87 keV. The splitting has the sign of eQVzz, for the excited level's tabulated quadrupole moment Q of −132 mb (Stone, IAEA, INDC(NDS)-0833, 2021). A site's number counts its element's sites in the structure's order.", "The isomer shift is against CaSnO₃ or SnO₂, from the density at the nucleus by a straight line that is fitted to the measured shifts of 27 sites. How well it ranks similar crystals hasn't been tested.", "Spin–orbit coupling is left out, which can move the gradients at and beside Yb and Sn. In our tests it moved some heavy elements' by next to nothing, and Bi's in Bi₂Se₃ by over half.", "The remaining notes are on the crystal's structure and ground state.", "r²SCAN binds trivalent Yb too weakly, by about 0.6 eV for each Yb atom beyond its usual error, and divalent YbCl₂ by 0.4, in our tests against measurement. It also puts Yb's filled 4f levels too high, which narrows the gap of a compound of divalent Yb or closes it."], "caution": "The crystal's structure or ground state is in some doubt; see the notes after the results.", "values": {"sites": {"Sn1": {"isomer_shift_mm_per_s": 1.59, "quadrupole_splitting_mm_per_s": 0.54, "Vzz_1e21_V_per_m2": -6.28, "asymmetry": 0.44, "Vzz_axis": "along c"}, "Sn2": {"isomer_shift_mm_per_s": 1.84, "quadrupole_splitting_mm_per_s": -1.56, "Vzz_1e21_V_per_m2": 18.8, "asymmetry": 0.05, "Vzz_axis": "at 71° to its shortest bond (to Cu)"}}, "mean_isomer_shift_mm_per_s": 1.79}, "structure": {"cell": {"a": 4.332, "b": 9.879, "c": 12.651}, "sites": [["Yb", "2a", 0, 0, 0], ["Yb", "4i", 0, 0, 0.3084], ["Cu", "4h", 0, 0.1916, 0.5], ["Cu", "8l", 0, 0.2829, 0.12], ["Sn", "2d", 0.5, 0, 0.5], ["Sn", "8l", 0, 0.3475, 0.3311]], "relaxed_in": "r²SCAN", "starting_structure": "a measured one from the Crystallography Open Database"}, "ground_state": {"method": "r²SCAN", "program": "dft", "energy_above_hull_meV_per_atom": 2, "magnetic_order": "none"}, "notes_on_the_results": {"notes": ["By Löwdin's projections, Sn1's valence shell holds 1.30 s and 3.28 p electrons, of which the p orbital along the axis of Vzz holds 1.10 electrons, and the two across it 1.09 each on average; Sn2's valence shell holds 1.31 s and 3.07 p electrons, of which the p orbital along the axis of Vzz holds 0.85 electrons, and the two across it 1.11 each on average. These counts move charge from anions to cations, so they compare only between sites with like neighbours, and to about 0.03 electron. In our tests such counts followed large changes of a gradient, but not always those of about 10%. In a few test crystals an s electron was worth about +3.6 mm/s of shift, and a p electron −0.4.", "The remaining notes are on the crystal's structure and ground state.", "Spin–orbit coupling takes the ground state's density of states at the Fermi level from 0.66 to 1.49 per eV per atom. So large a change may come from a sharp peak, and is then unreliable."]}, "run_times": {"this_property": ["r²SCAN single point with electric field gradients, 2 runs (14 atoms): 32 s (324 k-points) and 57 s (675 k-points) on 16 vCPUs (AMD EPYC).", "r²SCAN single point (14 atoms, 324 k-points): 35 s on 16 vCPUs (AMD EPYC).", "Together these used 33 vCPU-minutes."]}}